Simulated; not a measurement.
{"formula": "YMg2", "space_group": "Fd-3m", "property": "relaxed structure and formation energy", "method": {"name": "r²SCAN", "program": "dft", "known_error": "On alloys and other crystals with few anions or none in our tests, it missed measured formation enthalpies by 0.05 eV per atom and volumes by 1.5% on average. Its competing phases and elements may have used any of our builds. Put on one zero, their energies agreed within 0.13 meV per atom in nine of ten, but about one magnetic run in fifty ended in another state."}, "notes": ["A learned potential took the relaxation's first steps, and DFT finished it. No distortion of lower symmetry was looked for, except any that an order of spins or orbitals brings, so the crystal may be unstable against one.", "The hull is built from a list of measured and predicted phases of these elements, in the same method. Most of those were relaxed by a learned potential and then loosely by DFT, which in a few left the potential's cell as it was.", "In our tests the cohesive energies of 22 transition metals missed by 0.4 eV per atom on average, and a compound carries its elements' errors in proportion.", "The states at the Fermi level are averaged over about 0.1 eV.", "The formation energy is relative to hcp Y (ferromagnetic in r²SCAN, unlike the real metal; the moments lower that metal by about 40 meV per Y atom) and hcp Mg.", "The relaxed crystal is itself among the listed phases, one from the Materials Project."], "structure": {"origin_choice": 2, "cell": {"a": 8.55}, "sites": [["Y", "8a", 0.125, 0.125, 0.125], ["Mg", "16d", 0.5, 0.5, 0.5]], "relaxed_in": "r²SCAN", "before_relaxation": {"source": "a calculated one from the Open Quantum Materials Database", "space_group": "Fd-3m", "origin_choice": 2, "cell": {"a": 8.537}, "sites": [["Y", "8a", 0.125, 0.125, 0.125], ["Mg", "16d", 0.5, 0.5, 0.5]]}}, "values": {"formation_energy_eV_per_atom": -0.11, "energy_above_hull_meV_per_atom": 0, "cohesive_energy_eV_per_atom": 2.62, "band_gap_eV": 0.0, "states_at_fermi_level_per_eV_per_atom": 0.96, "unenhanced_sommerfeld_coefficient_mJ_per_K2_per_mol_of_atoms": 2.26, "density_g_per_cm3": 2.92, "volume_Å3_per_atom": 26.04, "magnetic_order": "none", "dimensions_of_bonding": 3, "is_polar": false, "nearest_neighbours_Å": {"Mg–Mg": 3.02, "Y–Mg": 3.54}, "neighbours": {"Y": "12 Mg at 3.54 Å and 4 Y at 3.70 Å", "Mg": "6 Mg at 3.02 Å and 6 Y at 3.54 Å [icosahedron]"}, "lowest_mixture_of_other_formulas": [{"formula": "YMg3", "space_group": "Fm-3m", "share_of_atoms": 0.667, "formation_energy_eV_per_atom": -0.097, "structure_is_from": "the Materials Project"}, {"formula": "YMg", "space_group": "Pm-3m", "share_of_atoms": 0.333, "formation_energy_eV_per_atom": -0.112, "structure_is_from": "the Materials Project"}], "energy_above_that_mixture_meV_per_atom": -7}, "measured": ["Measured on YMg2 (P63/mmc): formation enthalpy -0.1472 eV/atom (calorimetry).", "Measured on YMg2 (P63/mmc): formation enthalpy -36.01 kJ/mol (calorimetry).", "Measured on YMg2 (P63/mmc): formation enthalpy -42.61 kJ/mol (calorimetry).", "Measured on YMg2 (P63/mmc): volume 25.65 Å³/atom (diffraction).", "Measured on YMg2 (P63/mmc): volume 25.47 Å³/atom (diffraction)."], "notes_on_the_results": {"notes": ["Another structure of this formula, a measured one (COD 1538856) in space group P6_3/mmc, lies 2 meV per atom above the crystal, which counts as a tie, and has nearly the same volume.", "No lower state came from starting with parallel or opposed spins. The first, coarse run had moments, which died in the relaxation."]}, "run_times": {"relaxation_and_ground_state": ["The learned potential PET-MAD, first guess at the structure, which DFT may not use (6 atoms): 12 s on 4 vCPUs (AMD EPYC).", "r²SCAN single point, 10 runs: from 5 s (6 atoms, 6×6×6 k-mesh, light settings) to 15 s (12 atoms, 108 k-points, spin-polarised, light settings) on 4 vCPUs (AMD EPYC), summing to 84 s.", "r²SCAN relaxation, 2 runs (6 atoms, 6×6×6 k-mesh, spin-polarised, 4 steps): 14 to 15 s each on 4 vCPUs (AMD EPYC).", "r²SCAN single point with band energies (6 atoms, 7×7×7 k-mesh, bands at 68 k-points): 8 s on 4 vCPUs (AMD EPYC).", "Together these used 8.9 vCPU-minutes."]}}